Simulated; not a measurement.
{"formula": "Ba3Pt2In3", "space_group": "Cmcm", "property": "electric field gradients and quadrupole couplings", "method": {"name": "r²SCAN", "program": "dft", "known_error": "These runs use's own PAW data, which differ from the ground state's."}, "notes": ["The gradients are for atoms at rest. Vzz is the tensor's principal value of largest size. A coupling is the size of eQVzz/h, for the isotope's tabulated quadrupole moment Q (Stone, IAEA, INDC(NDS)-0833, 2021). A site's number counts its element's sites in the structure's order.", "Spin–orbit coupling is left out, which can move the gradients at and beside Pt and In. In our tests it moved some heavy elements' by next to nothing, and Bi's in Bi₂Se₃ by over half.", "We haven't compared a gradient at Pt with measurement, so the known error doesn't cover it."], "caution": "Some of these results are doubtful; see the notes after them.", "values": {"sites": {"Ba1": {"Vzz_1e21_V_per_m2": -4.78, "asymmetry": 0.31, "isotope": "137Ba", "quadrupole_coupling_size_MHz": 27.3, "highest_NQR_line_MHz": 13.8}, "Ba2": {"Vzz_1e21_V_per_m2": 8.82, "asymmetry": 0.48, "isotope": "137Ba", "quadrupole_coupling_size_MHz": 50.3, "highest_NQR_line_MHz": 26.1}, "Pt": {"Vzz_1e21_V_per_m2": -18.9, "asymmetry": 0.62, "Vzz_axis": "towards a neighbouring In"}, "In1": {"Vzz_1e21_V_per_m2": 15.2, "asymmetry": 0.38, "isotope": "115In", "quadrupole_coupling_size_MHz": 284, "highest_NQR_line_MHz": 46.8}, "In2": {"Vzz_1e21_V_per_m2": 4.76, "asymmetry": 0.75, "isotope": "115In", "quadrupole_coupling_size_MHz": 88.9, "highest_NQR_line_MHz": 14.1}}}, "structure": {"cell": {"a": 4.523, "b": 12.441, "c": 17.543}, "sites": [["Ba", "4c", 0, 0.1577, 0.25], ["Ba", "8f", 0, 0.4478, 0.104], ["Pt", "8f", 0, 0.2578, 0.6137], ["In", "4c", 0, 0.8618, 0.25], ["In", "8f", 0, 0.1718, 0.0374]], "relaxed_in": "r²SCAN", "starting_structure": "a calculated one from the Alexandria database"}, "ground_state": {"method": "r²SCAN", "program": "dft", "energy_above_hull_meV_per_atom": 37, "magnetic_order": "none"}, "notes_on_the_results": {"notes": ["By Löwdin's projections in the DFT code, Pt's d orbitals hold 9.13 electrons, and dxy + dx²−y² − (dxz + dyz)/2 − dz² is +0.07, with z along the axis of Vzz. These counts move charge from anions to cations, so they compare only between sites with like neighbours, and to about 0.03 electron. A positive imbalance makes Vzz more positive, but uneven p orbitals, which aren't counted, often outweigh it.", "The gradient at Pt is what is left of large parts that cancel.", "At Ba1, Ba2, In1 and In2, a coarser mesh of k-points may change the gradient by up to a quarter, or by 0.04 × 10²¹ V/m² where it is small."]}, "run_times": {"this_property": ["r²SCAN single point with electric field gradients (16 atoms, 450 k-points): 1.7 min on 4 vCPUs (Intel Xeon).", "r²SCAN single point with electric field gradients on a coarser k-mesh as a check (16 atoms, 192 k-points): 2.4 min on 4 vCPUs (Intel Xeon).", "r²SCAN single point (16 atoms, 192 k-points): 24 s on 16 vCPUs (AMD EPYC).", "Together these used 23 vCPU-minutes."]}}